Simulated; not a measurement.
{"formula": "Ca3Fe2N4", "space_group": "Imm2", "property": "band gap", "method": {"name": "HSE06, without phonons or spin–orbit coupling", "program": "dft", "known_error": "In our tests on 44 magnetic insulators of 3d metals, HSE06 missed the measured gap, mostly an edge of absorption, by 0.7 eV on average, and was usually too wide."}, "notes": ["Whether the gap is direct is judged in the zone of the magnetic cell, which is twice as large as the crystal's primitive cell and folds its bands.", "HSE06 can open a false gap in a magnetic chalcogenide, pnictide or intermetallic compound of V, Cr, Fe, Co or Ni that is really a metal, or make a real gap far too wide: in one of our tests three times the measured one.", "The remaining notes are on the crystal's structure and ground state.", "r²SCAN can choose the wrong magnetic order, or give one to a crystal that really has none."], "structure": {"cell": {"a": 4.822, "b": 10.27, "c": 5.906}, "sites": [["Ca", "2a", 0, 0, 0], ["Ca", "4d", 0, 0.3124, 0.2837], ["Fe", "4d", 0, 0.3846, 0.806], ["N", "2b", 0, 0.5, 0.0287], ["N", "2b", 0, 0.5, 0.5681], ["N", "4d", 0, 0.2211, 0.87]], "relaxed_in": "r²SCAN", "starting_structure": "a calculated one from the Materials Project"}, "values": {"band_gap_eV": 2.1, "gap_type": "indirect", "least_direct_gap_eV": 2.13}, "ground_state": {"method": "r²SCAN", "program": "dft", "energy_above_hull_meV_per_atom": 88, "band_gap_eV": 0.84, "magnetic_order": "antiferromagnetic"}, "run_times": {"this_property": ["HSE06 single point with band energies (18 atoms, 24 k-points, bands at 3 k-points, spin-polarised): 49 s on 16 vCPUs (AMD EPYC)."]}}